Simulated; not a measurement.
{"title": "First ligand exchange, on amorphous InGaZnO₄ with 6.9 OH per nm²: Ta(NMe₂)₅ binds at O–H and loses NMe₂ as HNMe₂", "sort": "first ligand exchange", "process": "Steps of this sort occur in a precursor's half-cycle of atomic layer deposition. These molecules and this surface are one of many combinations that were calculated for comparison, and need not be a working process.", "equation": "O–H* + Ta(NMe₂)₅ → O–Ta(NMe₂)₄* + HNMe₂", "notation": "A star marks what is bound to the surface. NMe₂ is dimethylamido.", "surface": "amorphous InGaZnO₄ with 6.9 OH per nm²", "molecules": ["Ta(NMe₂)₅, pentakis(dimethylamido)tantalum (PDMAT)", "HNMe₂, dimethylamine"], "series": [{"series": "on several surfaces: Ta(NMe₂)₅ binds at X–H and loses NMe₂ as HNMe₂", "what_changes": "the surface", "here": "amorphous InGaZnO₄ with 6.9 OH per nm²"}, {"series": "on amorphous InGaZnO₄ with 6.9 OH per nm²: TaL₅ binds at O–H and loses L as HL", "what_changes": "the ligand L", "here": "NMe₂"}, {"series": "on amorphous InGaZnO₄ with 6.9 OH per nm²: Ta(NMe₂)₅ loses one NMe₂ after another, the first as it arrives from the gas", "what_changes": "the number of ligands already lost", "here": 0}], "method": {"slab": "The slab was cut from a glass that the learned potential PET-MAD-S 1.6 quenched from the melt, and that r²SCAN+rVV10 relaxed to zero stress. Its lower part is held, and carries three split water molecules. That potential placed the water, and annealed the slab, and r²SCAN+rVV10 then chose among several forms. This is one patch of 1.2 nm² of one glass, whose sites differ from each other and from other patches'. For this record DFT relaxed all but the 49 held atoms of the slab's 105 (Ga₁₂In₁₂Zn₁₂H₁₄O₅₅), in a periodic cell of 10.83 by 10.76 Å at 88° (1.16 nm²) that is 30 Å high.", "dft": "Plane-wave PAW DFT in our DFT code, with a cutoff of 540 eV (around which the plane waves fade out), the Γ point alone, Gaussian smearing of 0.01 eV and a dipole correction. Each gas is one molecule in a box, at the same cutoff. Structures were converged on r²SCAN+rVV10's own forces, to 0.03 eV/Å unless a doubt says otherwise, by our optimiser, in which a learned potential only chooses the next point. Each energy is then a single point with a search for lower electronic states, magnetic ones included. The values in HSE06-D3(BJ), rev-vdW-DF2 and RPBE are such single points on r²SCAN+rVV10's structures, and not those methods' own minima or saddles. RPBE has no dispersion term, so can put a state that dispersion binds, as it does a large adsorbed molecule, far too high.", "search": "Paths were searched with the potential PET-MAD (PET-MAD-S 1.6, learned from r²SCAN without spin), with D3(BJ) added. From 32 choices of reacting atoms it relaxed 215 poses with the bonds half made, tried to climb from 34 of them to saddles, and drove the bonds from 20 other starts, and found 41 paths, repeats included. The choices were of these sorts: at an OH bonded to one Ga, with that group's own hydrogen; at an OH bonded to two Zn, with that group's own hydrogen; at an OH bonded to one Ga and one In, with that group's own hydrogen; at an OH bonded to one Ga, with the proton of a neighbour, an OH bonded to one Ga; at an OH bonded to two Zn, with the proton of a neighbour, an OH bonded to one In and one Zn; at an OH bonded to one Ga, with the proton of a neighbour, an OH bonded to two Zn; at an OH bonded to one Ga and one In, with the proton of a neighbour, an OH bonded to one Ga and one In; at an OH bonded to one Ga and one In, with that group's own hydrogen, from a start that also touches an OH bonded to two Zn; and 3 more. A second learned potential made 192 further searches for saddles and relaxed 200 poses of the adsorbed gas. 8 of the lowest paths were then tried in DFT. The record gives one that runs downhill from the gas if there is one, and otherwise the lowest, preferring those without side reactions. Each saddle has a negative curvature in DFT, and was followed down on both sides. A lower path, or another reaction altogether, may exist. Any barrier between the gas and the path's start wasn't searched for in DFT.", "zero_point_terms": "They are harmonic, from the vibrations of 15 atoms at and around the reacting bonds, with all the others held. Each is for r²SCAN+rVV10's own states, and needn't suit a method whose value is between others. None is given for a value whose free molecule isn't wholly among those atoms. ", "warnings": "The optimiser's points go through the program's interface for dynamics, which can warn of a trajectory's energy whenever the search jumps to an unrelated structure. A real change of electronic state at a given structure shows against its single point, and is then listed as a doubt."}, "known_errors": ["This sort of step missed our check against measurements. Against 4 measured apparent activation energies, of silanes with silica's OH and of water with Al–CH₃, with zero-point terms added, r²SCAN+rVV10 was off by 0.27 eV on average (31% of their mean size), and too low in 2. On the same structures the error was 0.26 eV (30%) in HSE06-D3(BJ), 0.28 eV (33%) in rev-vdW-DF2, 0.48 eV (56%) in RPBE. Of 5 differences over 0.3 eV between those cases, r²SCAN+rVV10 had the right sign in 3, and was off by 0.45 eV (55%) on average. One reference was measured in supercritical CO₂, and one is our slope through two measured rates. No barrier of a metal precursor, or on a nitride, was checked. As a rough test of energies, one molecule's ligand exchanges in r²SCAN+rVV10 released this share of a whole cycle's measured heat, which includes the film's condensation: 72% for Al₂O₃.", "In 97 random steps of this kind, searched with one potential, a second search with twice the tries found a path more than 0.1 eV lower, or one with no barrier, in 16, where barriers averaged 0.9 eV. Three slower ones hadn't ended, and neither search can find a mechanism that wasn't among its routes.", "On our structures, mostly of non-metals, VASP's single points repeated 133 of r²SCAN+rVV10's barriers to 0.008 eV on average (1% of their mean size), and 159 reaction energies to 0.012 eV (1%). A finer k-mesh moved such values by under 0.01 eV on average (under 1%), and by 0.17 eV at most.", "Energies are electronic ones, extrapolated to no smearing, with no zero-point, thermal or entropy terms and no spin–orbit coupling. They hold for this slab and coverage, and the slab's size wasn't varied for this case."], "doubts": ["Some of these results are doubtful; see the notes after them."], "reacting_bonds": {"site_and_mechanism": "at an OH bonded to one Ga and one In, with that group's own hydrogen, from a start that also touches an O atom bonded to two Ga and one Zn", "bonds_to_form": ["H96–N108", "Ta106–O82"], "bonds_to_break": ["O82–H96"], "pairs_that_the_search_drew_together": ["Ta106–O69"], "bonds_free_to_break_or_stay": ["Ta106–N108"]}, "outcome": "Two saddles were found on the path. The path's largest rise is from the path's end to the products apart.", "values": [{"quantity": "barrier", "definition": "The energy of saddle 2 less that of intermediate 1. It's the path's largest rise from a minimum to a later saddle.", "eV": {"r²SCAN+rVV10": 0.29, "HSE06-D3(BJ)": 0.27, "rev-vdW-DF2": 0.3, "RPBE": 0.26}, "agreement": "The slab's 3 methods with dispersion span 0.03 eV, or 10% of r²SCAN+rVV10's value.", "zero_point_term_to_add_eV": {"r²SCAN+rVV10": 0.02}}, {"quantity": "saddle's energy from the gas", "definition": "The energy of saddle 2 less that of the reactants apart. It's negative where the saddle lies below the gas's level.", "eV": {"r²SCAN+rVV10": -1.67, "HSE06-D3(BJ)": -1.53, "rev-vdW-DF2": -1.36, "RPBE": 1.11}, "agreement": "The slab's 3 methods with dispersion agree on the sign, and span 0.31 eV, or 19% of r²SCAN+rVV10's value. RPBE, without dispersion, has the opposite sign to r²SCAN+rVV10."}, {"quantity": "reverse barrier, with further reactions", "definition": "The energy of saddle 2 less that of the path's end. It's the largest such rise on the way back from the path's end. It isn't that of the equation as written, since other bonds have changed too (in the path's end, Ga81–N126 formed, and Ta106–N126 parted).", "eV": {"r²SCAN+rVV10": 1.4, "HSE06-D3(BJ)": 1.52, "rev-vdW-DF2": 1.34, "RPBE": 1.49}, "agreement": "The slab's 3 methods with dispersion span 0.18 eV, or 13% of r²SCAN+rVV10's value.", "zero_point_term_to_add_eV": {"r²SCAN+rVV10": -0.02}}, {"quantity": "largest rise, with further reactions", "definition": "Each method's own largest rise from one state to a later one, between the reactants and the products, among the states that it calculated. In r²SCAN+rVV10 it's from the path's end to the products apart. It isn't that of the equation as written, since other bonds have changed too (in the surface after the step, Ga81–N126 formed, and Ta106–N126 parted; in the path's end, Ga81–N126 formed, and Ta106–N126 parted).", "eV": {"r²SCAN+rVV10": 0.53, "HSE06-D3(BJ)": 0.5, "rev-vdW-DF2": 0.44, "RPBE": 1.11}, "agreement": "The slab's 3 methods with dispersion span 0.09 eV, or 17% of r²SCAN+rVV10's value."}, {"quantity": "adsorption energy", "definition": "The energy of the path's start less that of the reactants apart. It's negative where the gas binds. The value includes a change of the surface's own, in which O69–Ga81 parted. Only places near the reacting sites were searched.", "eV": {"r²SCAN+rVV10": -1.9, "HSE06-D3(BJ)": -1.73, "rev-vdW-DF2": -1.54, "RPBE": 1.09}, "agreement": "The slab's 3 methods with dispersion agree on the sign, and span 0.36 eV, or 19% of r²SCAN+rVV10's value. RPBE, without dispersion, has the opposite sign to r²SCAN+rVV10."}, {"quantity": "reaction energy, with further reactions", "definition": "The energy of the products apart less that of the reactants apart. It's negative where the step releases energy. The surface after was relaxed from this path's end, and may not be in its lowest form. It isn't that of the equation as written, since other bonds have changed too (in the surface after the step, Ga81–N126 formed, and Ta106–N126 parted).", "eV": {"r²SCAN+rVV10": -2.54, "HSE06-D3(BJ)": -2.54, "rev-vdW-DF2": -2.26, "RPBE": -0.77}, "agreement": "The slab's 3 methods with dispersion agree on the sign, and span 0.28 eV, or 11% of r²SCAN+rVV10's value. RPBE, without dispersion, has the same sign as r²SCAN+rVV10."}, {"quantity": "reaction energy before anything leaves, with further reactions", "definition": "The energy of the path's end less that of the reactants apart. It isn't that of the equation as written, since other bonds have changed too (in the path's end, Ga81–N126 formed, and Ta106–N126 parted).", "eV": {"r²SCAN+rVV10": -3.07, "HSE06-D3(BJ)": -3.05, "rev-vdW-DF2": -2.7, "RPBE": -0.38}, "agreement": "The slab's 3 methods with dispersion agree on the sign, and span 0.37 eV, or 12% of r²SCAN+rVV10's value. RPBE, without dispersion, has the same sign as r²SCAN+rVV10."}, {"quantity": "desorption energy of what leaves, with further reactions", "definition": "The energy of the products apart less that of the path's end. It includes the surface's relaxation afterwards, and no barrier to it was searched for. It isn't that of the equation as written, since other bonds have changed too (in the surface after the step, Ga81–N126 formed, and Ta106–N126 parted; in the path's end, Ga81–N126 formed, and Ta106–N126 parted).", "eV": {"r²SCAN+rVV10": 0.53, "HSE06-D3(BJ)": 0.5, "rev-vdW-DF2": 0.44, "RPBE": -0.39}, "agreement": "The slab's 3 methods with dispersion agree on the sign, and span 0.09 eV, or 17% of r²SCAN+rVV10's value. RPBE, without dispersion, has the opposite sign to r²SCAN+rVV10."}], "notes": ["Where two minima follow each other on the path, the saddle between them wasn't located. They can differ in conformation or in bonding.", "The first search's path had its top at -1.67 eV from the reactants apart in r²SCAN+rVV10, and a saddle at which none of the step's bonds was clearly changing. So the search was repeated from another seed. That gave a path whose saddles and end reach -1.38 eV, and whose last energy, with any further reactions, is -2.54 eV. It was less sound or not clearly better, so this record gives the first. The first's last energy is -2.54 eV.", "No rate is given, since the barrier or the vibrations that were calculated don't support one."], "states": {"about": "All of these are r²SCAN+rVV10's, unless a key names another method. An atom's number is its place in the cell, and a bonded neighbour is any atom within about 1.3 times the sum of the covalent radii, which at a saddle can be a mere contact. Energies count from the surface before the step, with any arriving gas far away. An imaginary wavenumber is from DFT's curvature along a direction that the optimiser's model gave, so its size is a lower limit. Stiff vibrations are the harmonic ones above 1300 cm⁻¹, of the atoms around the reacting bonds alone. A slab's gap and edges are those of the whole thin slab at its k-points, surface states and underside included, so they aren't the material's own. Where a molecule has no bound empty level, its LUMO is a state of its box. The dipole is the whole cell's, and is positive where its positive end is on top.", "in_order": [{"state": "the surface before the step", "is": "a minimum", "lengths_Å": {"O82–H96": 0.96}, "stiff_vibrations_per_cm": [3837], "bonded_neighbours_Å": {"O69": "Zn73 1.88, Ga81 1.90, Ga84 1.93", "O82": "H96 0.96, Ga84 1.95, In63 2.11", "H96": "O82 0.96"}, "bader_charges_e": {"O69": -1.28, "O82": -1.25, "H96": 0.6}, "gap_eV": {"r²SCAN+rVV10": 1.91, "HSE06-D3(BJ)": 3.06}, "band_edges_from_the_vacuum_eV": {"r²SCAN+rVV10": {"highest_filled": -5.87, "lowest_empty": -3.96}, "HSE06-D3(BJ)": {"highest_filled": -6.7, "lowest_empty": -3.64}}, "dipole_e_Å": -0.32}, {"state": "the arriving gas", "is": "a molecule of TaC₁₀H₃₀N₅", "lengths_Å": {"Ta106–N108": 2.03}, "bonded_neighbours_Å": {"Ta106": "N135 1.98, N144 2.03, N108 2.03, N117 2.04, N126 2.04", "N108": "C109 1.44, C107 1.45, Ta106 2.03"}, "bader_charges_e": {"Ta106": 2.64, "N108": -1.22}, "homo_lumo_gap_eV": {"r²SCAN+rVV10": 3.62, "HSE06-D3(BJ)": 4.46}}, {"state": "the path's start", "is": "a minimum", "energy_eV": -1.9, "lengths_Å": {"H96–N108": 1.51, "Ta106–O82": 3.38, "O82–H96": 1.05, "Ta106–O69": 2.04, "Ta106–N108": 2.19}, "stiff_vibrations_per_cm": [1361, 2188], "bonded_neighbours_Å": {"O69": "Zn73 1.94, Ga84 2.04, Ta106 2.04", "O82": "H96 1.05, Ga84 1.90, In63 2.05", "H96": "O82 1.05", "Ta106": "N117 2.01, N144 2.04, N135 2.06, N108 2.19, N126 2.43, O69 2.04", "N108": "C109 1.46, C107 1.47, Ta106 2.19"}, "bader_charges_e": {"O69": -1.3, "O82": -1.28, "H96": 0.6, "Ta106": 2.75, "N108": -1.22, "sum over the atoms from the gas": 0.14}, "gap_eV": {"r²SCAN+rVV10": 1.14, "HSE06-D3(BJ)": 2.0}, "dipole_e_Å": -0.03, "other_bonds_since_the_reactants": "Ga81–N126 formed, and O69–Ga81 parted"}, {"state": "saddle 1", "is": "a saddle", "energy_eV": -1.89, "lengths_Å": {"H96–N108": 1.35, "Ta106–O82": 3.4, "O82–H96": 1.14, "Ta106–O69": 2.02, "Ta106–N108": 2.24}, "angles_deg": {"O82–H96–N108": 177, "Ta106–N108–H96": 91, "H96–O82–Ta106": 40, "N108–Ta106–O82": 47}, "imaginary_wavenumber_per_cm": 208, "stiff_vibrations_per_cm": [1385, 1542], "bonded_neighbours_Å": {"O69": "Zn73 1.95, Ta106 2.02, Ga84 2.07", "O82": "H96 1.14, Ga84 1.88, In63 2.04", "H96": "O82 1.14, N108 1.35", "Ta106": "N117 2.01, N144 2.03, N135 2.06, N108 2.24, N126 2.43, O69 2.02", "N108": "H96 1.35, C109 1.46, C107 1.47, Ta106 2.24"}, "bader_charges_e": {"O69": -1.29, "O82": -1.27, "H96": 0.57, "Ta106": 2.75, "N108": -1.21}, "gap_eV": {"r²SCAN+rVV10": 1.33, "HSE06-D3(BJ)": 2.19}, "dipole_e_Å": 0.04, "other_bonds_since_the_reactants": "Ga81–N126 formed, and O69–Ga81 parted"}, {"state": "intermediate 1", "is": "a minimum", "energy_eV": -1.96, "lengths_Å": {"H96–N108": 1.09, "Ta106–O82": 3.52, "O82–H96": 1.45, "Ta106–O69": 1.98, "Ta106–N108": 2.38}, "stiff_vibrations_per_cm": [1483, 1561, 2217], "bonded_neighbours_Å": {"O69": "Zn73 1.95, Ta106 1.98, Ga84 2.17", "O82": "Ga84 1.84, In63 2.02", "H96": "N108 1.09", "Ta106": "O69 1.98, N117 2.00, N144 2.01, N135 2.06, N108 2.38, N126 2.43", "N108": "H96 1.09, C109 1.47, C107 1.47, Ta106 2.38"}, "bader_charges_e": {"O69": -1.27, "O82": -1.26, "H96": 0.52, "Ta106": 2.74, "N108": -1.18}, "gap_eV": {"r²SCAN+rVV10": 1.61, "HSE06-D3(BJ)": 2.49}, "dipole_e_Å": 0.21, "other_bonds_since_the_reactants": "Ga81–N126 formed, and O69–Ga81 parted"}, {"state": "saddle 2", "is": "a saddle", "energy_eV": -1.67, "lengths_Å": {"H96–N108": 1.03, "Ta106–O82": 3.46, "O82–H96": 1.8, "Ta106–O69": 1.94, "Ta106–N108": 3.25}, "angles_deg": {"O82–H96–N108": 151, "Ta106–N108–H96": 77, "H96–O82–Ta106": 66, "N108–Ta106–O82": 48}, "imaginary_wavenumber_per_cm": 35, "stiff_vibrations_per_cm": [1471, 3217], "bonded_neighbours_Å": {"O69": "Ta106 1.94, Zn73 1.95, Ga84 2.18", "O82": "Ga84 1.83, In63 2.01", "H96": "N108 1.03", "Ta106": "O69 1.94, N144 1.97, N117 1.99, N135 2.04, N126 2.36", "N108": "H96 1.03, C109 1.46, C107 1.46"}, "bader_charges_e": {"O69": -1.26, "O82": -1.25, "H96": 0.45, "Ta106": 2.71, "N108": -1.1}, "gap_eV": {"r²SCAN+rVV10": 1.68, "HSE06-D3(BJ)": 2.58}, "dipole_e_Å": 0.28, "other_bonds_since_the_reactants": "Ga81–N126 formed, and O69–Ga81 parted"}, {"state": "intermediate 2", "is": "a minimum", "energy_eV": -1.73, "lengths_Å": {"H96–N108": 1.02, "Ta106–O82": 3.33, "O82–H96": 2.13, "Ta106–O69": 1.92, "Ta106–N108": 4.0}, "other_bonds_since_the_reactants": "Ga81–N126 formed, and O69–Ga81 parted"}, {"state": "the path's end", "is": "a minimum", "energy_eV": -3.07, "lengths_Å": {"H96–N108": 1.02, "Ta106–O82": 2.1, "O82–H96": 5.78, "Ta106–O69": 1.98, "Ta106–N108": 6.09}, "stiff_vibrations_per_cm": [1474, 3461], "bonded_neighbours_Å": {"O69": "Zn73 1.90, Ta106 1.98, Ga84 2.01", "O82": "Ga84 1.90, In63 2.09, Ta106 2.10", "H96": "N108 1.02", "Ta106": "O69 1.98, O82 2.10, N135 2.00, N117 2.01, N144 2.02, N126 2.61", "N108": "H96 1.02, C107 1.46, C109 1.46"}, "bader_charges_e": {"O69": -1.29, "O82": -1.3, "H96": 0.34, "Ta106": 2.78, "N108": -1.04}, "gap_eV": {"r²SCAN+rVV10": 1.3, "HSE06-D3(BJ)": 2.19}, "dipole_e_Å": -0.04, "other_bonds_since_the_reactants": "Ga81–N126 formed, and O69–Ga81 and Ta106–N126 parted"}, {"state": "the surface after the step", "is": "a minimum", "lengths_Å": {"Ta106–O82": 2.1, "Ta106–O69": 1.98}, "bonded_neighbours_Å": {"O69": "Zn73 1.90, Ta106 1.98, Ga84 2.02", "O82": "Ga84 1.91, In63 2.09, Ta106 2.10", "Ta106": "O69 1.98, O82 2.10, N117 2.00, N135 2.01, N144 2.02, N126 2.62"}, "bader_charges_e": {"O69": -1.29, "O82": -1.3, "Ta106": 2.78}, "gap_eV": {"r²SCAN+rVV10": 1.35, "HSE06-D3(BJ)": 2.25}, "band_edges_from_the_vacuum_eV": {"r²SCAN+rVV10": {"highest_filled": -4.82, "lowest_empty": -3.46}, "HSE06-D3(BJ)": {"highest_filled": -5.41, "lowest_empty": -3.16}}, "dipole_e_Å": -0.02, "other_bonds_since_the_reactants": "Ga81–N126 formed, and O69–Ga81 and Ta106–N126 parted"}, {"state": "the leaving gas", "is": "a molecule of C₂H₇N", "lengths_Å": {"H96–N108": 1.01}, "stiff_vibrations_per_cm": [1477, 3517], "bonded_neighbours_Å": {"H96": "N108 1.01", "N108": "H96 1.01, C107 1.45, C109 1.45"}, "bader_charges_e": {"H96": 0.34, "N108": -1.03}, "homo_lumo_gap_eV": {"r²SCAN+rVV10": 5.15, "HSE06-D3(BJ)": 5.61}}]}, "structures": {"about": "Positions in Å of the reacting groups and the atoms that hold them, with the vacuum along +z. The slab is periodic in its plane, so two bonded atoms may be printed a cell apart. The minima and saddles are r²SCAN+rVV10's.", "the path's start": "In63 12.41 2.54 16.06; O69 10.55 6.66 17.25; Zn73 10.13 8.34 16.37; Ga81 7.94 6.20 16.57; O82 11.84 4.20 17.12; Ga84 11.04 5.31 15.81; H96 11.21 4.20 17.96; Ta106 10.34 6.34 19.26; C107 11.04 3.35 19.99; N108 10.21 4.16 19.09; C109 9.25 3.25 18.49; H110 11.63 2.61 19.42; H111 11.72 3.96 20.56; H112 10.42 2.77 20.69; H113 8.63 3.76 17.75; H114 8.59 2.79 19.24; H115 9.76 2.43 17.97; C116 13.04 6.04 20.70; N117 12.34 6.24 19.44; C118 13.33 6.47 18.41; H119 13.75 5.20 20.62; H120 12.35 5.82 21.51; H121 13.62 6.93 20.98; H122 12.87 6.71 17.46; H123 13.96 5.58 18.28; H124 14.00 7.29 18.70; C125 7.42 7.73 18.73; N126 8.02 6.39 18.54; C127 7.04 5.49 19.19; H128 8.07 8.51 18.35; H129 7.25 7.91 19.80; H130 6.45 7.82 18.23; H131 6.97 5.74 20.25; H132 7.33 4.45 19.11; H133 6.05 5.61 18.74; C134 9.05 4.89 21.76; N135 9.83 5.99 21.22; C136 10.24 6.80 22.36; H137 8.69 4.23 20.97; H138 8.18 5.26 22.31; H139 9.64 4.29 22.47; H140 10.77 6.18 23.10; H141 10.91 7.61 22.06; H142 9.37 7.24 22.89; C143 9.48 9.10 20.62; N144 10.36 8.32 19.77; C145 11.58 9.08 19.51; H146 8.70 8.49 21.05; H147 10.04 9.58 21.44; H148 8.99 9.92 20.07; H149 11.36 10.15 19.43; H150 12.30 8.95 20.33; H151 12.06 8.79 18.58", "saddle 1": "In63 12.42 2.55 16.07; O69 10.54 6.67 17.27; Zn73 10.13 8.34 16.36; Ga81 7.94 6.19 16.57; O82 11.83 4.19 17.12; Ga84 11.05 5.29 15.81; H96 11.14 4.19 18.02; Ta106 10.34 6.37 19.26; C107 11.11 3.35 19.98; N108 10.28 4.14 19.05; C109 9.29 3.22 18.51; H110 11.64 2.56 19.43; H111 11.84 3.97 20.48; H112 10.50 2.85 20.74; H113 8.67 3.71 17.76; H114 8.63 2.81 19.29; H115 9.78 2.37 18.01; C116 13.03 6.10 20.71; N117 12.33 6.27 19.44; C118 13.33 6.47 18.41; H119 13.75 5.28 20.64; H120 12.34 5.88 21.52; H121 13.60 7.00 20.97; H122 12.87 6.70 17.45; H123 13.95 5.57 18.29; H124 14.01 7.29 18.68; C125 7.41 7.72 18.74; N126 8.02 6.38 18.53; C127 7.04 5.46 19.17; H128 8.06 8.50 18.36; H129 7.24 7.88 19.81; H130 6.44 7.80 18.24; H131 6.95 5.70 20.23; H132 7.32 4.42 19.07; H133 6.05 5.59 18.71; C134 9.02 4.86 21.71; N135 9.81 5.98 21.21; C136 10.19 6.78 22.36; H137 8.69 4.21 20.91; H138 8.13 5.23 22.25; H139 9.60 4.27 22.43; H140 10.72 6.15 23.10; H141 10.86 7.59 22.09; H142 9.32 7.19 22.89; C143 9.46 9.11 20.63; N144 10.35 8.34 19.79; C145 11.57 9.12 19.54; H146 8.68 8.48 21.06; H147 10.01 9.58 21.46; H148 8.98 9.93 20.08; H149 11.33 10.18 19.45; H150 12.28 9.01 20.37; H151 12.07 8.82 18.62", "saddle 2": "In63 12.40 2.52 16.14; O69 10.52 6.72 17.29; Zn73 10.16 8.34 16.27; Ga81 7.95 6.20 16.56; O82 11.70 4.11 17.15; Ga84 11.08 5.20 15.82; H96 10.12 3.62 17.86; Ta106 10.31 6.50 19.21; C107 10.36 2.52 19.50; N108 9.53 3.39 18.67; C109 8.33 2.67 18.26; H110 10.55 1.55 19.00; H111 11.31 3.00 19.69; H112 9.87 2.31 20.45; H113 7.72 3.27 17.57; H114 7.70 2.45 19.13; H115 8.57 1.72 17.77; C116 12.74 5.03 20.46; N117 12.19 5.90 19.45; C118 13.25 6.22 18.49; H119 13.20 4.15 19.99; H120 11.97 4.69 21.15; H121 13.53 5.54 21.03; H122 12.89 6.83 17.67; H123 13.66 5.30 18.08; H124 14.06 6.77 19.00; C125 7.55 7.83 18.77; N126 8.05 6.45 18.53; C127 7.02 5.60 19.18; H128 8.24 8.57 18.35; H129 7.45 8.01 19.84; H130 6.57 7.99 18.31; H131 6.94 5.87 20.24; H132 7.28 4.56 19.10; H133 6.05 5.76 18.71; C134 8.92 4.70 21.52; N135 9.74 5.79 21.03; C136 10.38 6.42 22.18; H137 8.49 4.13 20.70; H138 8.11 5.07 22.17; H139 9.52 4.02 22.13; H140 10.89 5.66 22.79; H141 11.12 7.16 21.88; H142 9.64 6.91 22.82; C143 9.79 9.13 20.72; N144 10.58 8.37 19.77; C145 11.85 9.04 19.49; H146 8.96 8.54 21.11; H147 10.41 9.45 21.57; H148 9.37 10.04 20.27; H149 11.70 10.12 19.43; H150 12.57 8.83 20.29; H151 12.27 8.72 18.54", "the path's end": "In63 12.24 2.64 16.14; O69 10.74 6.74 17.03; Zn73 10.12 8.41 16.38; Ga81 7.96 6.15 16.51; O82 11.49 4.33 17.11; Ga84 10.98 5.35 15.58; H96 7.11 0.58 17.57; Ta106 11.02 5.66 18.66; C107 6.93 0.16 19.55; N108 6.99 1.10 18.44; C109 5.77 1.88 18.33; H110 6.11 -0.57 19.47; H111 7.87 -0.39 19.66; H112 6.79 0.73 20.48; H113 5.83 2.53 17.46; H114 5.67 2.51 19.22; H115 4.85 1.28 18.26; C116 13.64 6.38 20.18; N117 12.97 6.06 18.93; C118 13.96 6.07 17.86; H119 14.38 5.61 20.43; H120 12.93 6.46 21.00; H121 14.18 7.33 20.10; H122 13.50 5.89 16.89; H123 14.75 5.33 18.05; H124 14.48 7.03 17.81; C125 7.95 7.07 19.05; N126 8.44 5.85 18.36; C127 7.64 4.72 18.87; H128 8.57 7.92 18.77; H129 8.00 6.94 20.13; H130 6.91 7.29 18.78; H131 7.89 4.52 19.92; H132 7.83 3.81 18.30; H133 6.56 4.93 18.81; C134 10.12 2.74 19.21; N135 10.71 3.98 19.70; C136 11.39 3.73 20.95; H137 9.72 2.86 18.20; H138 9.30 2.39 19.85; H139 10.88 1.95 19.18; H140 12.18 2.97 20.82; H141 11.86 4.63 21.34; H142 10.70 3.36 21.72; C143 10.08 6.65 21.50; N144 10.67 6.91 20.21; C145 11.11 8.29 20.12; H146 9.62 5.67 21.53; H147 10.84 6.71 22.30; H148 9.32 7.40 21.75; H149 10.25 8.98 20.23; H150 11.82 8.54 20.92; H151 11.59 8.50 19.16"}, "notes_on_the_results": {"doubts": ["By the path's end, Ga81–N126 formed, and Ta106–N126 parted too. The equation doesn't show that, and the energies include it.", "One of the potential's lowest adsorbed complexes reacted as DFT relaxed it, by this step or another, so there may be a way with no barrier, or a deeper well before the saddle.", "In saddle 2 the molecule comes within 2.4 Å of its periodic image, so the values are those of a crowded layer.", "At saddle 2 none of the step's own bonds is clearly forming or breaking: each is either well beyond a bond's length or little changed by the unstable mode, in which H115 moves most. So it's either a very loose saddle or that of another motion on the way, such as a group's turning. Values that rest on it are this path's, and a better path may lie lower."]}, "run_times": ["search for the step's paths with the learned potential PET-MAD and D3(BJ), 2 runs (151 atoms): 12,809 to 15,513 s each on 16 vCPUs (AMD EPYC).", "first guesses at the step's saddles with the learned potential PET-MAD and D3(BJ), 2 runs (151 atoms): 1,181 to 1,403 s each on 16 vCPUs (AMD EPYC).", "searches for saddles and their ends with a learned potential, and not DFT, 6 runs (151 atoms): 33 to 565 s each on one shared H100.", "turning groups about their bonds, with no energies, 2 runs: 4 to 6 s each on 4 vCPUs (AMD EPYC).", "relaxations with a learned potential, and not DFT, 3 runs (141 to 151 atoms): 32 to 64 s each on one shared H100.", "checks of the proposed structures with the learned potential PET-MAD and D3(BJ), 3 runs (151 atoms): 75 to 776 s each on 8 vCPUs (AMD EPYC).", "r²SCAN+rVV10 relaxation in our DFT code, with the learned potential PET-MAD choosing the steps, 15 runs (105 to 151 atoms): 72 to 875 s each on 16 vCPUs (AMD EPYC, Intel Xeon).", "r²SCAN+rVV10 single point in our DFT code, with a search for lower electronic states, 26 runs (105 to 151 atoms): 75 to 278 s each on 16 vCPUs (AMD EPYC, AMD EPYC 9755, Intel Xeon, Intel Xeon 6975P-C).", "r²SCAN+rVV10 relaxation of a molecule in our DFT code, with the learned potential PET-MAD choosing the steps (46 atoms): 52 s on 16 vCPUs (AMD EPYC).", "r²SCAN+rVV10 single point of a molecule in our DFT code, with a search for lower electronic states (46 atoms): 48 s on 16 vCPUs (AMD EPYC).", "r²SCAN+rVV10 search for saddles and their ends in our DFT code, with the learned potential PET-MAD choosing the steps, 2 runs (151 atoms): 3,517 to 8,941 s each on 16 vCPUs (Intel Xeon).", "search for the lowest product with the learned potential PET-MAD and D3(BJ) (151 atoms): 914 s on 16 vCPUs (AMD EPYC).", "r²SCAN+rVV10 relaxation of a molecule in our DFT code, with the learned potential PET-MAD choosing the steps, 4 runs (10 atoms): 20 to 25 s each on 8 vCPUs (AMD EPYC).", "r²SCAN+rVV10 single point of a molecule in our DFT code, with a search for lower electronic states, 4 runs (10 atoms): 19 to 33 s each on 8 vCPUs (AMD EPYC, AMD EPYC 9755).", "rev-vdW-DF2 single point of a molecule in our DFT code, with a search for lower electronic states (46 atoms): 31 s on 16 vCPUs (AMD EPYC).", "RPBE single point of a molecule in our DFT code, with a search for lower electronic states (46 atoms): 21 s on 16 vCPUs (AMD EPYC).", "HSE06-D3(BJ) single point of a molecule in our DFT code, with a search for lower electronic states (46 atoms): 11 s on one H200.", "rev-vdW-DF2 single point of a molecule in our DFT code, with a search for lower electronic states, 2 runs (10 atoms): 12 to 15 s each on 8 vCPUs (AMD EPYC).", "RPBE single point of a molecule in our DFT code, with a search for lower electronic states, 2 runs (10 atoms): 8 to 9 s each on 8 vCPUs (AMD EPYC).", "HSE06-D3(BJ) single point of a molecule in our DFT code, with a search for lower electronic states, 2 runs (10 atoms): 18 to 19 s each on 8 vCPUs (AMD EPYC).", "rev-vdW-DF2 single point in our DFT code, with a search for lower electronic states, 2 runs (105 to 151 atoms): 56 to 105 s each on 16 vCPUs (AMD EPYC).", "RPBE single point in our DFT code, with a search for lower electronic states, 2 runs (105 to 151 atoms): 48 s each on 16 vCPUs (AMD EPYC).", "HSE06-D3(BJ) single point in our DFT code, with a search for lower electronic states (105 atoms): 14 s on one H200.", "rev-vdW-DF2 single points on 6 structures in our DFT code, with a search for lower electronic states (151 atoms): 362 s on 16 vCPUs (AMD EPYC).", "RPBE single points on 6 structures in our DFT code, with a search for lower electronic states (151 atoms): 353 s on 16 vCPUs (Intel Xeon).", "HSE06-D3(BJ) single points on 6 structures in our DFT code, with a search for lower electronic states (151 atoms): 2,037 s on 16 vCPUs (Intel Xeon).", "r²SCAN+rVV10 force constants by finite differences in our DFT code, 15 runs (46 to 151 atoms): 271 to 2,165 s each on 16 vCPUs (AMD EPYC, AMD EPYC 9755, Intel Xeon, Intel Xeon 6975P-C).", "r²SCAN+rVV10 force constants by finite differences in our DFT code, 2 runs (10 atoms): 69 to 112 s each on 8 vCPUs (AMD EPYC, Intel Xeon).", "rev-vdW-DF2 single points on 5 structures in our DFT code, with a search for lower electronic states (151 atoms): 415 s on 16 vCPUs (AMD EPYC 9755).", "RPBE single points on 5 structures in our DFT code, with a search for lower electronic states (151 atoms): 217 s on 16 vCPUs (AMD EPYC).", "HSE06-D3(BJ) single points on 5 structures in our DFT code, with a search for lower electronic states (151 atoms): 94 s on one H100.", "HSE06-D3(BJ) single point in our DFT code, with a search for lower electronic states (151 atoms): 16 s on one H100.", "ωB97M-V single point in our DFT code, with a search for lower electronic states (151 atoms): 34 s on one H100."]}